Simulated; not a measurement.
{"formula": "Ti3NbO8", "space_group": "P2/m", "property": "plasma frequency and Fermi velocity", "method": {"name": "r²SCAN+U (U = 1.4 eV on Ti)", "program": "The DFT code and BoltzTraP2 26.3.1", "known_error": "In our tests on 28 metals, its plasma frequencies missed the measured ones by 13% in the median and were mostly too high, most of all in the magnets Fe and FeSn, at 1.7 and 2.6 times the measured."}, "notes": ["BoltzTraP2 interpolated the bands from 1089 irreducible k-points. The sums over the Fermi surface are at 300 K, without spin–orbit coupling. The plasma frequency is Drude's, unscreened. All electrons are taken to have one mean free path λ, which isn't calculated. Correlations that make electrons heavier are left out.", "These figures depend on the U, and this method can leave a real Mott insulator metallic.", "These are the figures of the magnetic order that is given, and can change much with that order.", "The remaining notes are on the crystal's structure and ground state.", "r²SCAN+U can choose the wrong magnetic order, or give one to a crystal that really has none."], "caution": "The crystal's structure or ground state is in some doubt; see the notes after the results.", "values": {"plasma_frequency_eV": 2.02, "rms_fermi_velocity_1e5_m_per_s": 2.23, "resistivity_times_mean_free_path_1e-16_ohm_m2": 31.4, "lowest_plasma_frequency_eV": 1.22, "highest_plasma_frequency_eV": 2.88, "resistivity_times_mean_free_path_along_best_axis_1e-16_ohm_m2": 17.3, "resistivity_times_mean_free_path_along_worst_axis_1e-16_ohm_m2": 61.0, "spin_polarisation_of_current_percent": 44}, "structure": {"cell": {"a": 4.66, "b": 2.983, "c": 9.328, "beta": 90.57}, "sites": [["Ti", "1a", 0, 0, 0], ["Ti", "2n", 0.496, 0.5, 0.759], ["Nb", "1c", 0, 0, 0.5], ["O", "2m", 0.2992, 0, 0.6553], ["O", "2m", 0.3103, 0, 0.1498], ["O", "2n", 0.1906, 0.5, 0.903], ["O", "2n", 0.2102, 0.5, 0.3974]], "relaxed_in": "r²SCAN+U (U = 1.4 eV on Ti)", "starting_structure": "a calculated one from the Materials Project"}, "ground_state": {"method": "r²SCAN+U", "program": "dft", "energy_above_hull_meV_per_atom": 17, "magnetic_order": "ferromagnetic", "kind_of_order_is_decided_in_this_method": false}, "notes_on_the_results": {"notes": ["The plasma frequency is 2.88 eV along b, 1.56 at 43° from a and 1.22 at 43° from the normal to the ab plane, with a root mean square of 2.02.", "The resistivity times λ is 17.3 × 10⁻¹⁶ Ω m² along b, 46.7 at 45° from a and 61.0 at 45° from the normal to the ab plane, with a harmonic mean of 31.4.", "The mean plasma frequency is 1.71 eV for the majority spin and 1.07 eV for the minority spin, which add in squares. In these sums the two spins have 0.30 and 0.04 states per eV and atom, with root-mean-square velocities of 2.00 and 3.64 × 10⁵ m/s. With one relaxation time, the current's spin polarisation is 44%, in favour of the majority spin.", "The remaining notes are on the crystal's structure and ground state.", "Another structure of this formula, one from the Materials Project in space group C2/m, lies 10 meV per atom below the crystal.", "The magnetic order is undecided, since the lowest states are too close to rank with confidence.", "The ground state's Fermi level lies about 0.6 eV above a gap of about 2.1 eV, with 1 electron between them for every 12 atoms.", "The crystal comes out as a metal with its U, which suits insulators: a U favours moments, and an order of charges or orbitals that would open a gap can be missed."]}, "run_times": {"this_property": ["r²SCAN+U single point with band energies, 5 runs (12 atoms, 672 k-points, spin-polarised): from 19 s (bands at 320 k-points) to 35 s (bands at 1,089 k-points) on 16 vCPUs (AMD EPYC), summing to 2.2 min.", "BoltzTraP2, band interpolation and Boltzmann transport, 3 runs (12 atoms, 8 bands): from 4 s (160 irreducible k-points) to 7 s (1,089 irreducible k-points) on 4 vCPUs (Intel Xeon), summing to 16 s.", "Together these used 36 vCPU-minutes."]}}